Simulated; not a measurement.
{"formula": "TiRh", "space_group": "Pm-3m", "property": "plasma frequency and Fermi velocity", "method": {"name": "r²SCAN", "program": "The DFT code and BoltzTraP2 26.3.1", "known_error": "In our tests on 28 metals, its plasma frequencies missed the measured ones by 13% in the median and were mostly too high, most of all in the magnets Fe and FeSn, at 1.7 and 2.6 times the measured."}, "notes": ["BoltzTraP2 interpolated the bands from 231 irreducible k-points. The sums over the Fermi surface are at 300 K, without spin–orbit coupling. The plasma frequency is Drude's, unscreened. All electrons are taken to have one mean free path λ, which isn't calculated. Correlations that make electrons heavier are left out.", "The remaining notes are on the crystal's structure and ground state.", "A real form can lie above another if it is made at high pressure or temperature. DFT can also misrank two forms, as r²SCAN puts rutile above anatase, and hcp Co above bcc."], "values": {"plasma_frequency_eV": 6.16, "rms_fermi_velocity_1e5_m_per_s": 3.98, "resistivity_times_mean_free_path_1e-16_ohm_m2": 5.45}, "structure": {"cell": {"a": 3.09}, "sites": [["Ti", "1a", 0, 0, 0], ["Rh", "1b", 0.5, 0.5, 0.5]], "relaxed_in": "r²SCAN", "starting_structure": "a calculated one from the Materials Project"}, "ground_state": {"method": "r²SCAN", "program": "dft", "energy_above_hull_meV_per_atom": 46, "magnetic_order": "none"}, "notes_on_the_results": {"notes": ["The remaining notes are on the crystal's structure and ground state.", "The crystal lies 46 meV per atom above another structure of this formula, one built by analogy with a form of ZrRh, in space group Cmcm."]}, "run_times": {"this_property": ["r²SCAN single point with band energies, 3 runs (2 atoms, 1,458 k-points): from 2 s (bands at 110 k-points) to 4 s (bands at 320 k-points) on 4 vCPUs (AMD EPYC), summing to 8 s.", "BoltzTraP2, band interpolation and Boltzmann transport, 2 runs (2 atoms, 4 bands): 5 s (110 irreducible k-points) and 5 s (231 irreducible k-points) on 4 vCPUs (AMD EPYC).", "Together these used 72 vCPU-seconds."]}}